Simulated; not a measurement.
{"formula": "AgAu2O4", "space_group": "I4_1/a", "property": "electric field gradients and quadrupole couplings", "method": {"name": "r²SCAN", "program": "dft", "known_error": "These runs use the DFT code's usual PAW data, as the ground state did."}, "notes": ["The gradients are for atoms at rest. Vzz is the tensor's principal value of largest size. A coupling is the size of eQVzz/h, for the isotope's tabulated quadrupole moment Q (Stone, IAEA, INDC(NDS)-0833, 2021).", "Spin–orbit coupling is left out, which can move the gradients at and beside Au. In our tests it moved some heavy elements' by next to nothing, and Bi's in Bi₂Se₃ by over half.", "The gradients are those of the magnetic state, whose order, uneven filling of the orbitals or slight distortion can give a site a gradient or an asymmetry that the structure's symmetry forbids. Where it makes a site's atoms differ, the largest is given. An NQR line leaves out the hyperfine field of that order, which would split it.", "The remaining notes are on the crystal's structure and ground state.", "r²SCAN can choose the wrong magnetic order, or give one to a crystal that really has none."], "caution": "The crystal's structure or ground state is in some doubt; see the notes after the results.", "structure": {"origin_choice": 2, "cell": {"a": 5.854, "c": 10.6}, "sites": [["Ag", "4a", 0, 0.25, 0.125], ["Au", "8d", 0, 0, 0.5], ["O", "16f", 0.1891, 0.0405, 0.344]], "relaxed_in": "r²SCAN", "starting_structure": "a calculated one from the Open Quantum Materials Database"}, "values": {"sites": {"Ag": {"Vzz_1e21_V_per_m2": -5.55, "asymmetry": 0.0}, "Au": {"Vzz_1e21_V_per_m2": 11.1, "asymmetry": 0.46, "Vzz_axis": "at 72° to its shortest bond (to O)", "isotope": "197Au", "quadrupole_coupling_size_MHz": 147, "highest_NQR_line_MHz": 76.1}, "O": {"Vzz_1e21_V_per_m2": -12.6, "asymmetry": 0.51, "isotope": "17O", "quadrupole_coupling_size_MHz": 7.78, "highest_NQR_line_MHz": 2.23}}}, "ground_state": {"method": "r²SCAN", "program": "dft", "energy_above_hull_meV_per_atom": 0, "magnetic_order": "ferromagnetic"}, "notes_on_the_results": {"notes": ["By Löwdin's projections in the DFT code, Au's d orbitals hold 8.99 electrons, and dxy + dx²−y² − (dxz + dyz)/2 − dz² is −0.52, with z along the axis of Vzz. These counts move charge from anions to cations, so they compare only between sites with like neighbours, and to about 0.03 electron. A positive imbalance makes Vzz more positive, but uneven p orbitals, which aren't counted, often outweigh it.", "The gradient at Au is less sure than the known error says. Those of linear gold(I) were 11 to 38% too small, and those of square-planar gold(III) up to 1.9 mm/s off, most of all where the measured one is near zero.", "The remaining notes are on the crystal's structure and ground state.", "Without a U, the gap in r²SCAN of a compound with moments on an open d shell can be several times too narrow."]}, "run_times": {"this_property": ["r²SCAN single point with electric field gradients (14 atoms, 256 k-points, spin-polarised): 53 s on 4 vCPUs (Intel Xeon).", "r²SCAN single point (14 atoms, 256 k-points, spin-polarised): 18 s on 16 vCPUs (AMD EPYC).", "Together these used 8.3 vCPU-minutes."]}}